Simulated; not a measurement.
{"formula": "WRh3", "space_group": "P6_3/mmc", "property": "surface energy and work function", "of": {"face": "(1 0 -1 0)", "termination": "2 Rh, with WRh at 0.79 Å beneath it as cut"}, "method": {"name": "r²SCAN on a slab", "program": "dft", "known_error": "In our r²SCAN tests, work functions were 0.2 eV too low on average and up to 0.7 (37 faces of 16 crystals), and five elements' mean surface energies within 21% of measurement; compounds' are untested."}, "notes": ["The surface stress is rough: in our test on one face of a metal, it went from 0.8 to 1.9 N/m with the mesh and the thickness.", "The cut breaks 33.7 Rh–Rh (2.68 to 2.74 Å) and 16.9 W–Rh (2.73 Å) bonds per nm², for the two new faces together.", "The slab is bare and stoichiometric. A learned potential (PET-OMat) chose its cut and starting positions, from which r²SCAN relaxed it. A reconstruction may have been missed, and no other thickness was tried.", "The values leave out spin–orbit coupling."], "caution": "The crystal's structure or ground state is in some doubt; see the notes after the results.", "values": {"surface_energy_J_per_m2": 2.6, "work_function_eV": 4.85, "tensile_surface_stress_averaged_over_directions_N_per_m": 2.4, "outer_atoms_move_out_from_slab_middle_A": {"Rh": -0.08}}, "structure": {"cell": {"a": 5.467, "c": 4.34}, "sites": [["W", "2c", "1/3", "2/3", 0.25], ["Rh", "6h", 0.833, 0.666, 0.25]], "relaxed_in": "r²SCAN", "starting_structure": "a measured one from the Crystallography Open Database", "slab": {"atoms": 24, "thickness_A": 14.2, "surface_cell": {"a": 4.34, "b": 5.47, "gamma": 90.0}}}, "ground_state": {"method": "r²SCAN", "program": "dft", "energy_above_hull_meV_per_atom": 0, "magnetic_order": "none"}, "notes_on_the_results": {"notes": ["The remaining notes are on the crystal's structure and ground state.", "Learned potentials relaxed some other structures of this formula and put them higher, and DFT didn't calculate them, so one may still be lower."]}, "run_times": {"this_property": ["The learned potential PET-OMat, first guess at the structure, which DFT may not use (8 atoms): 7 s on 4 vCPUs (AMD EPYC).", "The learned potential PET-OMat, screening and relaxations of candidate slabs, 3 runs (at most 112 atoms): from 22 s (1 face) to 1.9 min (12 faces) on 16 vCPUs (Intel Xeon), summing to 3.1 min.", "r²SCAN relaxation in a fixed cell, 4 runs (cell with vacuum): from 20 s (24 atoms, 49 k-points, 3 steps) to 3.5 min (32 atoms, 49 k-points, 6 steps) on 16 vCPUs (AMD EPYC), summing to 7.5 min.", "r²SCAN single point, 4 runs (cell with vacuum): from 13 s (24 atoms, 100 k-points) to 1.8 min (32 atoms, 100 k-points) on 16 vCPUs, summing to 3.9 min.", "r²SCAN single point, 3 runs (8 atoms): from 18 s (1,500 k-points) to 86 s (2,100 k-points) on 4 vCPUs (AMD EPYC), summing to 3.0 min.", "Together these used 4.1 vCPU-hours.", "These runs were for 4 cuts of its faces together."]}}